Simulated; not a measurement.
{"conductor": "TiSi2 (C54)", "space_group": "Fddd", "boundary": "(011) twin boundary", "disorientation_deg": 88, "guest": "Zn in place of Si", "series": ["The resistance that guests add to the (011) twin boundary of TiSi2 (C54)", "The resistance that Zn adds to conductors' grain boundaries"], "method": "Landauer transmission at zero bias between two semi-infinite perfect crystals, from plane-wave PAW DFT in our DFT code, in r²SCAN, PBEsol and LAK (the meta-GGA of Lebeda, Aschebrock and Kümmel), all on one structure. The junction's potential comes from a slab of 98 atoms, with about 15 Å or more of each crystal, k-points that span 38 Å or more, a Gaussian smearing of 0.1 eV and no search for lower electronic states. Each crystal's potential comes from a bulk run of its own. The plane waves fade out smoothly around 360 eV in r²SCAN, 330 eV in PBEsol and 570 eV in LAK. The conductance per area, G, is averaged over the electrons' energies at 300 K, with the atoms at rest, and is summed over 1,415 inequivalent k-points in r²SCAN, which the program refined. With G₁ and G₂ the perfect crystals' ballistic conductances, the specific resistance is 1/G − (1/G₁ + 1/G₂)/2, a formula that takes the arriving electrons' directions to be randomised. 1 fΩ m² is 10⁻¹⁵ Ω m². Those sizes and methods are of the cell with 3.53 guests per nm². The clean boundary has the same cutoffs, in its own repeat.", "structure_found_by": "The clean boundary is flat, ordered and at 0 K. 1,394 trials on interatomic potentials, ranked by the learned potential PET-MAD, proposed its forms, at the crystal's own composition. r²SCAN relaxed the best in a periodic bicrystal, whose boundaries are about 12 Å apart, and this is the lowest that ended soundly, or the simplest that ties with it. It was then set between two perfect crystals at r²SCAN's lattice, which were held at the offset of that bicrystal's grains, and r²SCAN relaxed the 19 Å between them again, in a slab with about 7 Å or more of each. At 0.88 guests per nm², a learned potential proposed the guest's sites, r²SCAN relaxed 2 of them, and the lowest sound one was taken. Each denser cell starts from that site in a smaller repeat, with no new search, so it needn't be the lowest form at its coverage, and whether it would form wasn't calculated. Every cell was relaxed as a bicrystal with guests at one of its two boundaries, whose grains could part and slide, and then between perfect crystals as the clean one was. The guests are an ordered array, and not a random one. The dilute guest had no moment over 0.1 μB, so no cell has spin.", "tests": "On 15 ordered grain boundaries in 11 conductors, 25 Å of each crystal in the slab changed the resistance by at most 0.5%. Relaxing a region about 10 Å thicker around each of those boundaries changed its resistance by at most 2%. As a second code, SIESTA with TBtrans repeated 200 of our smaller ordered boundaries in PBEsol, on the same structures and by the same formula. Of those, 95 had a guest, and 183 were drawn at random. It gave no result on 2 more. Our DFT code's whole resistance differed from SIESTA's by a median 1.3%, and by at most 20%. In seven null tests, in which the guest was the host's own atom in a shaken supercell, the resistance came within 1.5% of the clean boundary's, and our margin for a real change is twice that. Without the refined run, what the guests add in the main method moved by a median 0.2% of the clean boundary's resistance, and by at most 3%, in 51 cells of 19 cases. A null test at copper's coherent twin was then 3.6% off, so without that run the margin is 7% at a boundary that reflects under a tenth.", "lab_check": "We found no usable measurement of what a known amount of an impurity adds to a boundary's resistance. On elemental metals' clean boundaries this method missed its lab check, as in earlier studies, since real polycrystals resisted up to several times as much.", "the_dilute_site": {"about": "In r²SCAN, PBEsol and RPBE, on r²SCAN's structures, scaled to each method's lattice, at a fixed length and at 0 K. A negative energy favours the boundary over the guest's lowest such site in the bulk. In 20 tests, twice the area moved such an energy by about 0.04 eV on average (3 to 6% of the mean size), and by 0.2 eV at most. The lab check above isn't of these energies.", "sort": "in place of Si", "distance_from_the_boundary's_plane_A": 1.15, "segregation_energy_eV": {"r²SCAN": -0.19, "PBEsol": -0.2, "RPBE": -0.16}}, "by_coverage": [{"guests_per_nm2": 0.88, "guests'_spacing_along_their_rows_and_between_those_A": [11.2, 10.1], "doubts": ["Some of these results are doubtful; see the notes after them."], "results": {"r²SCAN": {"specific_resistance_fOhm_m2": 0.971, "conductance_per_fOhm_m2": 0.3837, "perfect_crystal's_ballistic_conductance_per_fOhm_m2": 0.612, "percent_of_channels_reflected": 37.3, "program's_estimate_of_the_k_sum's_error_in_the_conductance_percent": 0.8}, "PBEsol": {"specific_resistance_fOhm_m2": 0.923, "conductance_per_fOhm_m2": 0.3908, "perfect_crystal's_ballistic_conductance_per_fOhm_m2": 0.611, "percent_of_channels_reflected": 36.1, "program's_estimate_of_the_k_sum's_error_in_the_conductance_percent": 0.7}, "LAK": {"specific_resistance_fOhm_m2": 0.953, "conductance_per_fOhm_m2": 0.3878, "perfect_crystal's_ballistic_conductance_per_fOhm_m2": 0.615, "percent_of_channels_reflected": 37.0, "program's_estimate_of_the_k_sum's_error_in_the_conductance_percent": 0.7}}, "clean_boundary's_specific_resistance_fOhm_m2": {"r²SCAN": 0.827, "PBEsol": 0.783, "LAK": 0.814}, "added_resistance_fOhm_m2": {"r²SCAN": 0.144, "PBEsol": 0.14, "LAK": 0.139}, "added_as_percent_of_the_clean": {"r²SCAN": 17, "PBEsol": 18, "LAK": 17}, "agreement": "All 3 methods with a value have it raise the resistance, by 17% to 18%.", "in_r²SCAN": {"guest's_neighbours_within_1.25_times_its_shortest_bonds_A": {"Si": [2.34, 2.52, 2.62, 2.66], "Ti": [2.54, 2.66, 2.73, 2.82, 2.89]}, "widening_over_the_clean_boundary_A": 0.02, "grains'_slide_from_the_start_A": 0.01, "largest_change_in_a_distance_under_3.5_A_from_the_start_A": 0.01, "guest's_Bader_charge_e": -0.23}, "notes_on_the_results": {"doubts": ["In r²SCAN and PBEsol and LAK this cell or the clean one lacks the second, refined self-consistent run, so their difference is less sure."]}}, {"guests_per_nm2": 3.53, "guests'_spacing_along_their_rows_and_between_those_A": [4.8, 5.9], "doubts": ["Some of these results are doubtful; see the notes after them."], "results": {"r²SCAN": {"specific_resistance_fOhm_m2": 1.53, "conductance_per_fOhm_m2": 0.3158, "perfect_crystal's_ballistic_conductance_per_fOhm_m2": 0.611, "percent_of_channels_reflected": 48.3, "program's_estimate_of_the_k_sum's_error_in_the_conductance_percent": 0.7}, "PBEsol": {"specific_resistance_fOhm_m2": 1.49, "conductance_per_fOhm_m2": 0.3201, "perfect_crystal's_ballistic_conductance_per_fOhm_m2": 0.611, "percent_of_channels_reflected": 47.6, "program's_estimate_of_the_k_sum's_error_in_the_conductance_percent": 0.7}, "LAK": {"specific_resistance_fOhm_m2": 1.51, "conductance_per_fOhm_m2": 0.3187, "perfect_crystal's_ballistic_conductance_per_fOhm_m2": 0.615, "percent_of_channels_reflected": 48.2, "program's_estimate_of_the_k_sum's_error_in_the_conductance_percent": 0.7}}, "clean_boundary's_specific_resistance_fOhm_m2": {"r²SCAN": 0.827, "PBEsol": 0.783, "LAK": 0.814}, "added_resistance_fOhm_m2": {"r²SCAN": 0.704, "PBEsol": 0.703, "LAK": 0.698}, "added_as_percent_of_the_clean": {"r²SCAN": 85, "PBEsol": 90, "LAK": 86}, "agreement": "All 3 methods with a value have it raise the resistance, by 85% to 90%.", "in_r²SCAN": {"guest's_neighbours_within_1.25_times_its_shortest_bonds_A": {"Si": [2.35, 2.53, 2.67, 2.7, 3.05], "Ti": [2.55, 2.68, 2.72, 2.82, 2.88]}, "widening_over_the_clean_boundary_A": 0.07, "grains'_slide_from_the_start_A": 0.06, "largest_change_in_a_distance_under_3.5_A_from_the_start_A": 0.07, "guest's_Bader_charge_e": -0.25}, "notes_on_the_results": {"doubts": ["In r²SCAN and PBEsol and LAK this cell or the clean one lacks the second, refined self-consistent run, so their difference is less sure."]}}], "the_boundary": {"about": "In r²SCAN, for the clean boundary in the periodic bicrystal. A bond joins unlike atoms within 3.47 Å. An atom is disturbed if its neighbours lie, as a root mean square, over a tenth of the shortest bond from their places in either grain.", "lattice_constants_A": [4.779, 8.228, 8.521], "energy_J_m2": 0.273, "excess_volume_A3_per_A2": 0.12, "repeat's_area_A2": 28.3, "the_boundary's_plane_is": "a mirror", "disturbed_atoms_per_nm2": 35.3, "net_bonds_missing_per_nm2": 0.0, "shortest_distances_A": {"bicrystal": {"Si–Si": 2.31, "Si–Ti": 2.48, "Ti–Ti": 3.18}, "bulk": {"Si–Si": 2.52, "Si–Ti": 2.55, "Ti–Ti": 3.19}}}, "structure_at_3.53_guests_per_nm2": {"guest's_place_among_the_atoms_between_counted_from_0": 17, "repeat_in_the_plane_A": [[4.7789, 0.0, 0.0], [0.0, 5.9227, 0.0]], "lower_crystal": {"fills_the_heights_below_A": 2.533, "vectors_A": [[-4.7789, 0.0, 0.0], [0.0, -5.9227, 0.0], [2.3894, 2.8576, 2.9596]], "atoms_A": [["Ti", 4.179, 1.481, 5.973], ["Ti", 2.985, 1.585, 3.014], ["Si", 1.79, 0.76, -0.908], ["Si", 1.79, 2.617, 1.016], ["Si", 2.985, -0.344, 1.016], ["Si", 2.985, 3.514, 5.011]]}, "atoms_between_A": [["Ti", 1.789, 4.542, 3.011], ["Ti", 2.986, 1.578, 3.01], ["Si", 4.182, 5.471, 3.975], ["Si", 0.595, 2.51, 3.977], ["Si", 2.985, 3.504, 5.011], ["Si", 1.789, 0.544, 5.01], ["Ti", 4.181, 1.479, 5.976], ["Ti", 0.595, 4.436, 5.978], ["Si", 2.996, 5.354, 6.911], ["Si", 1.79, 2.405, 6.926], ["Si", 0.592, 0.457, 7.979], ["Si", 4.189, 3.418, 8.03], ["Ti", 3.006, 1.341, 8.868], ["Ti", 1.785, 4.362, 8.888], ["Si", 4.205, 5.266, 9.944], ["Si", 0.626, 2.312, 10.018], ["Si", 1.845, 0.272, 10.808], ["Zn", 2.997, 3.227, 10.826], ["Ti", 0.646, 4.216, 12.018], ["Ti", 4.197, 1.162, 12.033], ["Si", 1.829, 0.294, 13.147], ["Si", 3.055, 3.217, 13.173], ["Si", 0.644, 2.277, 14.002], ["Si", 4.208, 5.228, 14.017], ["Ti", 1.827, 4.308, 15.037], ["Ti", 3.043, 1.34, 15.056], ["Si", 0.636, 0.414, 15.995], ["Si", 4.239, 3.367, 16.004], ["Si", 3.035, 5.326, 17.035], ["Si", 1.834, 2.369, 17.036], ["Ti", 0.641, 4.404, 17.996], ["Ti", 4.229, 1.44, 17.995], ["Si", 3.035, 3.471, 18.957], ["Si", 1.837, 0.509, 18.956], ["Si", 4.226, 5.437, 19.989], ["Si", 0.644, 2.475, 19.988], ["Ti", 3.033, 1.546, 20.952], ["Ti", 1.837, 4.507, 20.952]], "upper_crystal": {"fills_the_heights_above_A": 21.432, "vectors_A": [[4.7789, 0.0, 0.0], [0.0, 5.9227, 0.0], [-2.3894, -2.8576, 2.9596]], "atoms_A": [["Ti", 0.643, 4.406, 17.991], ["Ti", 1.838, 4.302, 15.032], ["Si", 3.033, 5.127, 11.11], ["Si", 3.033, 3.27, 13.034], ["Si", 1.838, 6.231, 13.034], ["Si", 1.838, 2.373, 17.03]]}}, "run_times": ["r²SCAN relaxation between two leads, in our DFT code (66 atoms): 9 s on one H200.", "r²SCAN relaxation of a bicrystal and its third vector, in our DFT code (192 atoms): 105 s on 32 vCPUs (AMD EPYC).", "r²SCAN relaxation of a bicrystal and its third vector, in our DFT code (192 atoms): 12 s on one H200.", "r²SCAN relaxation between two leads, in our DFT code, 2 runs (66 to 264 atoms): 35 to 260 s each on 32 vCPUs (AMD EPYC).", "r²SCAN transmission in our DFT code (392 atoms): 555 s on one H100.", "PBEsol transmission in our DFT code (392 atoms): 573 s on one H100.", "LAK transmission in our DFT code (392 atoms): 896 s on one H100.", "r²SCAN transmission in our DFT code, 2 runs (98 atoms): 1,299 to 2,338 s each on 32 vCPUs (Intel Xeon).", "PBEsol transmission in our DFT code, 2 runs (98 atoms): 476 to 1,860 s each on 32 vCPUs (Intel Xeon).", "LAK transmission in our DFT code, 2 runs (98 atoms): 1,517 to 2,762 s each on 32 vCPUs (Intel Xeon).", "r²SCAN relaxation of a bicrystal and its third vector, in our DFT code, 2 runs (48 atoms): 20 to 45 s each on 16 vCPUs (AMD EPYC)."]}